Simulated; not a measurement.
{"formula": "Cs3CoCl7", "space_group": "P2_1/c", "property": "electric field gradients and quadrupole couplings", "method": {"name": "r²SCAN+U+rVV10 (U = 2.3 eV on Co)", "program": "dft", "known_error": "In our tests on 74 crystals, none a known magnet or with a U, 83 quadrupole couplings lay typically 10% from the measured ones, but small ones can be far off, and in four salts with nearly degenerate d orbitals Fe's Mössbauer splittings were mostly 1.6 to 3 times too large."}, "notes": ["The gradients are for atoms at rest. Vzz is the tensor's principal value of largest size. A coupling is the size of eQVzz/h, for the isotope's tabulated quadrupole moment Q (Stone, IAEA, INDC(NDS)-0833, 2021). A site's number counts its element's sites in the structure's order.", "The gradients are those of the magnetic state, whose order, uneven filling of the orbitals or slight distortion can give a site a gradient or an asymmetry that the structure's symmetry forbids. Where it makes a site's atoms differ, the largest is given. An NQR line leaves out the hyperfine field of that order, which would split it.", "The remaining notes are on the crystal's structure and ground state.", "In our tests on five chlorides and bromides, the gap in r²SCAN with a U was up to 1.5 eV too narrow.", "r²SCAN+U+rVV10 can choose the wrong magnetic order, or give one to a crystal that really has none.", "With a U, an order of the d orbitals can distort a crystal far more than it really does."], "caution": "The crystal's structure or ground state is in some doubt; see the notes after the results.", "structure": {"cell": {"a": 7.095, "b": 10.357, "c": 9.008, "beta": 90.13}, "sites": [["Cs", "2a", 0, 0, 0], ["Cs", "4e", 0.4984, 0.1866, 0.6699], ["Co", "2c", 0, 0, 0.5], ["Cl", "2b", 0.5, 0, 0], ["Cl", "4e", 0.0017, 0.6753, 0.8511], ["Cl", "4e", 0.225, 0.0906, 0.3556], ["Cl", "4e", 0.2247, 0.5921, 0.1436]], "relaxed_in": "r²SCAN+U+rVV10 (U = 2.3 eV on Co)", "starting_structure": "a calculated one from the Alexandria database"}, "values": {"sites": {"Cs1": {"Vzz_1e21_V_per_m2": 4.32, "asymmetry": 0.3, "isotope": "133Cs", "quadrupole_coupling_size_MHz": 0.358, "highest_NQR_line_MHz": 0.076}, "Cs2": {"Vzz_1e21_V_per_m2": 3.89, "asymmetry": 0.62, "isotope": "133Cs", "quadrupole_coupling_size_MHz": 0.323, "highest_NQR_line_MHz": 0.066}, "Co": {"Vzz_1e21_V_per_m2": 12.5, "asymmetry": 0.14, "isotope": "59Co", "quadrupole_coupling_size_MHz": 127, "highest_NQR_line_MHz": 27.1}, "Cl1": {"Vzz_1e21_V_per_m2": 1.05, "asymmetry": 0.39, "Vzz_axis": "at 65° to its shortest bond (to Cs)", "isotope": "35Cl", "quadrupole_coupling_size_MHz": 2.08, "highest_NQR_line_MHz": 1.07}, "Cl2": {"Vzz_1e21_V_per_m2": 24.0, "asymmetry": 0.07, "Vzz_axis": "towards a neighbouring Co", "isotope": "35Cl", "quadrupole_coupling_size_MHz": 47.4, "highest_NQR_line_MHz": 23.7}, "Cl3": {"Vzz_1e21_V_per_m2": 23.5, "asymmetry": 0.1, "Vzz_axis": "towards a neighbouring Co", "isotope": "35Cl", "quadrupole_coupling_size_MHz": 46.5, "highest_NQR_line_MHz": 23.3}, "Cl4": {"Vzz_1e21_V_per_m2": 23.5, "asymmetry": 0.03, "Vzz_axis": "towards a neighbouring Co", "isotope": "35Cl", "quadrupole_coupling_size_MHz": 46.5, "highest_NQR_line_MHz": 23.2}}}, "ground_state": {"method": "r²SCAN+U+rVV10", "program": "dft", "energy_above_hull_meV_per_atom": 85, "magnetic_order": "ferromagnetic"}, "notes_on_the_results": {"notes": ["By Löwdin's projections, Cl2's p orbital along the axis of Vzz holds 1.55 electrons, and the two across it 1.90 each on average; Cl3's p orbital along the axis of Vzz holds 1.55 electrons, and the two across it 1.90 each on average; Cl4's p orbital along the axis of Vzz holds 1.55 electrons, and the two across it 1.90 each on average. These counts move charge from anions to cations, so they compare only between sites with like neighbours, and to about 0.03 electron. In our tests such counts followed large changes of a gradient, but not always those of about 10%.", "The remaining notes are on the crystal's structure and ground state.", "The crystal's structure is within 0.1 Å of space group Pbam.", "The crystal's relaxation began in space group P4/mbm with 22 atoms in the primitive cell, and didn't keep that symmetry.", "The electrons with a U may settle in several states, and this is the lowest that a search found in this cell."]}, "run_times": {"this_property": ["r²SCAN+U+rVV10 single point with electric field gradients (22 atoms, 64 k-points, spin-polarised): 2.1 min on 16 vCPUs (Intel Xeon).", "r²SCAN+U+rVV10 single point (22 atoms, 64 k-points, spin-polarised): 2.7 min on 16 vCPUs (Intel Xeon).", "Together these used 77 vCPU-minutes."]}}